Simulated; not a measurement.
{"material": "amorphous TeO₂", "defect": "C in place of O", "method": "These results are calculated by density functional theory, in the hybrid HSE06 unless a key names another functional. The film is modelled by 6 periodic cells, with no surface, which were chosen from 8 for a low energy and a wide gap. First the learned potential PET-MAD-S 1.6 quenched them from the melt at about 50 K/ps, with springs to keep hot anions from pairing. r²SCAN then aged each by keeping whichever of over 100 local disturbances lowered it, and r²SCAN+rVV10 relaxed it to zero stress. Plain r²SCAN then relaxed its atoms once more. Each site is a random O atom of a cell. The film only relaxes about the defect, and isn't melted or annealed with it, so an impurity that was there during growth may be bonded otherwise. Our plane-wave PAW DFT code relaxed each charge at fixed volume and spin, first in r²SCAN (500 eV) from distorted starts and from the neighbouring charges' structures, and then in HSE06 (450 eV) from the best of those, at Γ. Spin–orbit coupling and zero-point motion are left out. Charged cells have Kumagai and Oba's correction, and vertical levels that of Gake et al., both in our own code, with the film's dielectric constants from perturbation theory in r²SCAN, at Γ in one to three of its cells.", "known_error": "In our tests, mostly on vacancies, H and main-group guests in oxides and nitrides, a site's thermodynamic level in HSE06 moved by 0.05 eV in VASP at the same structures (root mean square), by 0.2 in a cell four times as large, and by 0.2 with 60% more starts, which moved a mean of six sites by 0.1. Most hardly moved, and a few by 1 eV or more. Those starts moved HSE06's vertical levels by 0.4 eV, and formation energies in both HSE06 and r²SCAN by 0.2, apart from two sites in Si₃N₄. Where we compared them, HSE06's gaps of such cells lay from about 1.5 eV under measured ones (SiO₂ and AlN) to about 1 over (Nb₂O₅), so whether a level near an edge is in a real film's gap isn't settled.", "check_against_measurements": "In HSE06, eleven vertical levels in amorphous oxides were 0.9 eV from measured absorption, photoemission and detrapping energies (root mean square), which misses our bar of 0.6, though an absorption also has the attraction that these leave out. The error in a change was 1.2 eV, against 2.1 for predicting none. HSE06's thermodynamic levels in two silicate glasses failed against redox potentials in melts: under 80% of pairs were in order, and changes were worse than predicting none. A melt compensates each charge and these cells don't, and the errors follow the defect's charge, by about 1 eV for each unit.", "definitions": "A level is the Fermi level at which two relaxed charges are equal in energy, whatever barrier lies between them. A vertical level keeps the atoms of its first charge, and has no attraction between electron and hole. Each method's edges are its own highest filled and lowest empty levels of the same cell with nothing added. They can be tail states, and they and the film's own traps can lie on the miscoordinated atoms that a fast quench leaves. U is the level at which a charge gains an electron less that at which it loses one. It is given only at sites where every carrier is on or beside the defect, so its mean needn't be the difference of the mean levels. A carrier counts as spread if under about half of it lies in a sphere of 15 atoms' volume. So small a cell can't hold a shallow, hydrogen-like state. A state with no unpaired electron is spin-restricted. Each method has its own state of each charge, which is the lowest that it found, except that one with a spread carrier has to be 0.7 eV lower to count, and one with a carrier trapped elsewhere 0.5 eV. Charges that weren't tried can be lower, as the film itself can trap further carriers. A bond is any contact within 0.45 Å of the covalent radii's sum that no third atom bridges at over 80°. Formation energies have the Fermi level at the method's own valence edge, and exchange atoms with graphite and O₂ molecules. They leave out what the glass itself gained, where undoing the defect shows a gain. An atom's spin or share is that in its Voronoi cell.", "charges_tried": ["+2", "+1", "0", "−1", "−2"], "site": "1 of 6", "place_angstrom": [9.39, 2.39, 10.83], "bonds_of_the_O_that_was_there_in_r2scan": "Te at 1.95, Te at 2.15 Å", "the_host_cells_atoms_by_number_of_bonds_in_r2scan": {"O": {"1": 5, "2": 60, "3": 3}, "Te": {"3": 7, "4": 22, "5": 5}}, "structure_before_relaxing_made_from_the_r2scan_host": {"lattice_angstrom": [[11.894, 0.206, -0.217], [0.2, 11.79, -0.19], [-0.205, -0.193, 11.288]], "positions_angstrom": {"O1": [2.21, 4.46, 8.85], "O2": [6.53, 3.97, 1.9], "O3": [2.12, 2.69, 11.15], "O4": [11.1, 4.99, 8.81], "O5": [1.44, 1.17, 5.72], "O6": [6.13, 6.05, 4.78], "O7": [7.76, 10.68, 8.8], "O8": [3.47, 2.15, 4.01], "O9": [0.58, 11.64, 7.72], "O10": [4.04, 11.65, 2.13], "O11": [8.65, 6.11, 3.17], "O12": [6.96, 3.27, 10.67], "O13": [4.02, 6.39, 2.99], "O14": [11.91, 0.46, 3.12], "O15": [9.44, 11.64, 6.74], "O16": [11.29, 5.14, 3.7], "O17": [0.77, 2.65, 7.85], "O18": [10.37, 1.85, 8.34], "O19": [0.16, 1.11, 0.31], "O20": [1.53, 3.84, 5.08], "O21": [10.09, 8.66, 6.51], "O22": [5.46, 8.02, -0.39], "O23": [8.98, 9.39, 4.26], "O24": [7.73, 1.47, 8.66], "O25": [0.63, 7.56, 5.93], "O26": [10.71, 2.7, 3.74], "O27": [6.33, 3.64, 8.11], "O28": [0.35, 8.3, 0.06], "O29": [11.64, 10.17, 4.73], "O30": [12.02, 7.44, 8.4], "O31": [8.0, 5.2, 6.69], "O32": [4.45, 2.4, 1.49], "O33": [3.13, 10.97, 8.52], "O34": [6.31, 9.31, 4.56], "O35": [0.74, 5.66, 11.02], "O36": [1.7, 5.24, 2.71], "O37": [11.4, 3.94, 1.26], "O38": [2.45, 9.65, 5.96], "O39": [6.12, 10.71, 0.48], "O40": [1.03, 10.29, 10.0], "O41": [5.08, 10.09, 6.92], "O42": [4.25, 8.02, 4.93], "O43": [8.81, 5.07, 0.49], "O44": [7.54, 7.85, 6.52], "O45": [4.6, 9.09, 2.47], "O46": [10.01, 6.34, 5.62], "O47": [10.79, 3.91, 6.27], "O48": [5.95, 3.59, 5.44], "O49": [4.11, 0.69, 6.38], "O50": [7.52, 6.53, 9.45], "O51": [8.77, 10.65, 0.3], "O52": [3.41, 1.8, 8.74], "O53": [6.19, 1.81, 3.61], "O54": [4.81, 6.1, 9.04], "O55": [1.64, 10.48, 1.33], "O56": [2.61, 7.63, 10.27], "O57": [3.59, 5.32, 0.14], "O58": [3.02, 0.16, 11.17], "O59": [1.59, 7.94, 3.24], "O60": [7.55, 11.6, 4.53], "O61": [8.55, 2.24, 5.02], "O62": [9.66, 8.86, 9.7], "O63": [9.25, 0.77, 2.26], "O64": [7.17, 1.32, 0.73], "O65": [2.77, 7.43, 7.61], "O66": [7.71, 7.5, 0.85], "O67": [11.44, 9.77, 2.12], "Te68": [6.1, 5.13, 6.54], "Te69": [9.26, 6.58, 1.53], "Te70": [10.16, 0.87, 3.9], "Te71": [7.91, 9.32, 10.11], "Te72": [1.35, 8.66, 7.29], "Te73": [10.76, 8.46, 4.71], "Te74": [4.12, 7.83, 9.1], "Te75": [2.84, 1.34, 1.45], "Te76": [12.37, 4.76, 7.45], "Te77": [7.64, 11.56, 1.57], "Te78": [4.21, 9.98, 5.25], "Te79": [1.49, 0.18, 9.62], "Te80": [2.44, 6.72, 0.54], "Te81": [5.63, 7.49, 3.6], "Te82": [6.3, 6.21, 10.78], "Te83": [2.8, 2.44, 5.76], "Te84": [0.64, 3.61, 3.24], "Te85": [5.13, 3.34, 3.06], "Te86": [1.01, 10.26, 3.34], "Te87": [6.88, 1.57, 5.43], "Te88": [11.19, 6.9, 9.94], "Te89": [11.53, 1.53, 6.77], "Te90": [3.37, 3.54, 10.01], "Te91": [9.76, 4.54, 4.77], "Te92": [4.47, 0.24, 8.17], "Te93": [7.79, 9.93, 5.64], "Te94": [7.96, 3.34, 9.02], "Te95": [9.04, 7.0, 7.18], "Te96": [11.92, 10.37, 0.14], "Te97": [2.41, 6.52, 4.06], "Te98": [9.42, 11.98, 8.54], "Te99": [8.15, 3.11, 1.05], "Te100": [4.36, 10.14, 0.96], "Te101": [11.28, 2.83, 10.88], "C102": [9.39, 2.39, 10.83]}}, "gap_in_hse06_ev": 4.0, "gap_in_r2scan_ev": 3.18, "levels": [{"charges": "+2/+1", "above_valence_edge_in_hse06_ev": 2.51, "below_conduction_edge_in_hse06_ev": 1.49, "above_valence_edge_in_r2scan_ev": 1.94, "notes_on_hse06": ["Here the spin changes on the atoms beside the C, and hardly on the C itself."]}, {"charges": "+1/0", "above_valence_edge_in_hse06_ev": 1.79, "below_conduction_edge_in_hse06_ev": 2.22, "above_valence_edge_in_r2scan_ev": 1.31, "notes_on_hse06": ["Here the spin changes on the atoms beside the C, and hardly on the C itself."]}, {"charges": "0/−1", "above_valence_edge_in_hse06_ev": 2.86, "below_conduction_edge_in_hse06_ev": 1.14, "above_valence_edge_in_r2scan_ev": 2.34, "notes_on_hse06": ["Here a carrier lies mainly on the film's atoms beyond the defect's first neighbours at charge −1, in a trap that the film has anyway or that the defect made."]}, {"charges": "−1/−2", "above_valence_edge_in_hse06_ev": 2.19, "below_conduction_edge_in_hse06_ev": 1.81, "above_valence_edge_in_r2scan_ev": 1.8, "notes_on_hse06": ["Here a carrier lies mainly on the film's atoms beyond the defect's first neighbours at charge −1, in a trap that the film has anyway or that the defect made."]}, {"charges": "+2/0", "above_valence_edge_in_hse06_ev": 2.15, "below_conduction_edge_in_hse06_ev": 1.85, "above_valence_edge_in_r2scan_ev": 1.63}, {"charges": "0/−2", "above_valence_edge_in_hse06_ev": 2.52, "below_conduction_edge_in_hse06_ev": 1.48, "above_valence_edge_in_r2scan_ev": 2.07}], "vertical_levels": [{"from_charge": "+1", "to_charge": "+2", "above_valence_edge_in_hse06_ev": 0.54, "below_conduction_edge_in_hse06_ev": 3.46}, {"from_charge": "+1", "to_charge": "0", "above_valence_edge_in_hse06_ev": 2.91, "below_conduction_edge_in_hse06_ev": 1.09}, {"from_charge": "0", "to_charge": "+1", "above_valence_edge_in_hse06_ev": 0.81, "below_conduction_edge_in_hse06_ev": 3.19}], "u_by_charge_in_hse06_ev": {"+1": -0.72}, "states_in_hse06": [{"charge": "+2", "unpaired_electrons": 0, "carriers": "on or beside the defect", "lowest_of_the_charges_tried_at_fermi_levels": "below 2.15 eV", "formation_energy_in_r2scan_ev": 0.27, "correction_included_in_hse06_ev": 0.08, "bonds_of_the_added_C": "O at 1.24, O at 1.25, Te at 2.14 Å", "new_bonds_between_anions": ["O3–C102 at 1.24 Å", "O19–C102 at 1.25 Å"], "unpaired_electrons_tried_in_either_method": [0, 2], "starts": {"HSE06": 1, "r²SCAN": 25}, "largest_force_ev_per_angstrom": 0.051, "relaxed_positions_of_atoms_that_moved_over_0.15_angstrom": {"O1": [2.77, 4.26, 7.77], "O2": [6.3, 3.79, 2.0], "O3": [1.26, 2.45, 11.83], "O4": [11.68, 5.03, 8.66], "O5": [1.4, 0.86, 5.77], "O6": [6.62, 6.32, 5.01], "O7": [7.5, 10.84, 8.67], "O8": [3.17, 1.98, 3.88], "O9": [0.42, 11.67, 7.85], "O10": [4.26, 11.38, 2.11], "O11": [8.9, 6.27, 3.16], "O12": [6.73, 3.15, 10.75], "O13": [4.17, 6.24, 3.37], "O15": [9.05, 11.85, 6.55], "O16": [11.27, 5.38, 3.93], "O17": [0.73, 2.67, 7.64], "O18": [10.19, 1.98, 8.16], "O19": [0.11, 0.98, -0.04], "O20": [1.25, 3.56, 5.07], "O21": [10.14, 8.96, 6.62], "O22": [5.71, 7.84, -0.55], "O23": [9.12, 9.69, 4.32], "O24": [7.44, 1.77, 8.39], "O25": [0.54, 7.64, 6.04], "O26": [10.66, 2.82, 3.5], "O27": [5.63, 3.62, 8.34], "O28": [0.56, 8.09, 0.15], "O30": [12.06, 7.67, 8.49], "O31": [7.53, 4.73, 7.04], "O32": [4.15, 2.25, 1.47], "O34": [6.46, 9.24, 4.38], "O35": [1.33, 5.53, 10.83], "O36": [1.72, 5.38, 2.98], "O37": [10.97, 4.75, 1.38], "O39": [6.31, 10.43, 0.5], "O40": [1.2, 10.22, 9.96], "O42": [4.43, 8.02, 5.0], "O43": [8.52, 5.11, 0.69], "O44": [7.64, 8.1, 7.62], "O45": [4.66, 8.71, 2.25], "O46": [9.58, 6.7, 5.7], "O47": [10.66, 4.25, 6.29], "O48": [5.65, 3.73, 5.25], "O50": [7.13, 5.71, 9.67], "O51": [8.83, 10.65, -0.07], "O52": [3.63, 1.83, 8.63], "O53": [5.78, 1.74, 3.61], "O54": [4.5, 5.79, 8.99], "O55": [1.77, 10.39, 1.33], "O56": [2.9, 7.68, 10.45], "O57": [4.08, 5.45, 0.45], "O59": [1.87, 8.09, 3.41], "O60": [7.28, 11.65, 4.48], "O61": [8.32, 2.31, 4.36], "O62": [9.53, 8.85, 9.29], "O63": [9.33, 0.74, 2.01], "O64": [6.99, 1.11, 0.85], "O66": [8.04, 7.55, 0.69], "O67": [11.58, 9.69, 2.13], "Te68": [5.85, 5.23, 6.35], "Te69": [9.58, 6.47, 1.46], "Te70": [10.15, 1.03, 3.69], "Te71": [7.75, 9.37, 9.76], "Te73": [10.76, 8.58, 4.8], "Te74": [4.22, 7.59, 9.1], "Te75": [2.79, 0.92, 1.64], "Te76": [12.43, 4.74, 6.96], "Te77": [7.87, 11.31, 1.43], "Te80": [2.78, 6.67, 0.69], "Te82": [6.44, 6.12, 11.39], "Te83": [2.7, 2.16, 5.71], "Te84": [0.47, 3.83, 3.3], "Te85": [4.73, 3.24, 3.01], "Te87": [6.83, 1.73, 5.22], "Te88": [11.66, 6.57, 9.92], "Te90": [3.83, 3.76, 9.18], "Te91": [9.57, 5.03, 4.83], "Te92": [4.59, 0.21, 8.04], "Te93": [7.77, 10.14, 5.54], "Te94": [7.48, 3.79, 8.96], "Te95": [9.38, 7.54, 7.7], "Te96": [12.11, 10.13, 0.14], "Te97": [2.5, 6.61, 4.27], "Te98": [9.06, 12.32, 8.35], "Te99": [7.75, 2.92, 1.11], "Te100": [4.52, 9.94, 0.87], "Te101": [10.37, 3.48, 11.04], "C102": [12.05, 2.18, 11.3]}}, {"charge": "+1", "unpaired_electrons": 1, "carriers": "on or beside the defect", "formation_energy_in_r2scan_ev": 2.2, "correction_included_in_hse06_ev": 0.01, "bonds_of_the_added_C": "O at 1.24, O at 1.24, Te at 2.14 Å", "new_bonds_between_anions": ["O3–C102 at 1.24 Å", "O19–C102 at 1.24 Å"], "shortest_new_or_shortened_unbridged_contacts_between_the_films_cations": ["Te99–Te101 at 3.16 Å"], "atoms_with_most_spin": [{"atom": "Te101", "spin": 0.66, "from_the_added_atom_angstrom": 2.1, "bonds": "C at 2.14, Te at 3.17 Å"}], "unpaired_electrons_tried_in_either_method": [1, 3], "starts": {"HSE06": 1, "r²SCAN": 33}, "largest_force_ev_per_angstrom": 0.028, "relaxed_positions_of_atoms_that_moved_over_0.15_angstrom": {"O1": [2.81, 4.19, 7.67], "O2": [6.33, 3.77, 1.94], "O3": [0.98, 2.45, 11.85], "O4": [11.76, 5.0, 8.67], "O5": [1.51, 0.86, 5.79], "O6": [6.6, 6.42, 4.99], "O7": [7.53, 10.8, 8.62], "O8": [3.06, 2.09, 3.76], "O9": [0.42, 11.63, 7.8], "O10": [4.18, 11.44, 2.11], "O11": [9.01, 6.34, 3.18], "O12": [6.71, 3.18, 10.7], "O13": [4.14, 6.3, 3.36], "O15": [8.99, 11.79, 6.47], "O16": [11.33, 5.41, 4.12], "O17": [0.7, 2.64, 7.64], "O18": [10.14, 1.92, 7.94], "O19": [0.04, 0.8, 0.08], "O20": [1.25, 3.55, 5.18], "O21": [10.12, 8.99, 6.66], "O22": [5.71, 7.8, -0.58], "O23": [9.1, 9.75, 4.35], "O24": [7.41, 1.7, 8.35], "O25": [0.5, 7.67, 6.06], "O26": [10.57, 2.9, 3.34], "O27": [5.59, 3.58, 8.29], "O28": [0.56, 8.04, 0.19], "O30": [12.03, 7.66, 8.53], "O31": [7.47, 4.76, 6.97], "O32": [4.07, 2.29, 1.38], "O34": [6.42, 9.3, 4.35], "O35": [1.39, 5.51, 10.84], "O36": [1.69, 5.48, 2.95], "O37": [11.1, 4.99, 1.55], "O39": [6.23, 10.47, 0.48], "O40": [1.16, 10.18, 9.97], "O43": [8.56, 5.09, 0.74], "O44": [7.66, 8.09, 7.72], "O45": [4.6, 8.77, 2.24], "O46": [9.53, 6.75, 5.74], "O47": [10.6, 4.27, 6.33], "O48": [5.62, 3.82, 5.13], "O49": [4.31, 0.6, 6.34], "O50": [7.17, 5.67, 9.65], "O51": [8.79, 10.65, -0.11], "O52": [3.61, 1.8, 8.71], "O53": [5.66, 1.76, 3.58], "O54": [4.48, 5.77, 8.95], "O56": [2.91, 7.68, 10.45], "O57": [4.09, 5.44, 0.5], "O59": [1.82, 8.16, 3.43], "O60": [7.22, 11.69, 4.47], "O61": [8.23, 2.35, 4.23], "O62": [9.54, 8.82, 9.33], "O63": [9.32, 0.73, 1.95], "O64": [6.98, 1.13, 0.79], "O66": [8.03, 7.54, 0.64], "Te68": [5.81, 5.29, 6.27], "Te69": [9.67, 6.45, 1.45], "Te70": [10.1, 1.12, 3.62], "Te71": [7.74, 9.32, 9.72], "Te73": [10.73, 8.63, 4.82], "Te74": [4.24, 7.57, 9.1], "Te75": [2.7, 0.98, 1.65], "Te76": [12.41, 4.71, 6.89], "Te77": [7.84, 11.33, 1.38], "Te80": [2.8, 6.67, 0.71], "Te81": [5.73, 7.6, 3.6], "Te82": [6.49, 6.1, 11.39], "Te83": [2.67, 2.29, 5.62], "Te84": [0.34, 4.01, 3.12], "Te85": [4.71, 3.3, 2.9], "Te87": [6.75, 1.79, 5.15], "Te88": [11.69, 6.49, 9.93], "Te90": [3.8, 3.74, 9.14], "Te91": [9.56, 5.08, 4.85], "Te93": [7.75, 10.22, 5.56], "Te94": [7.42, 3.78, 8.91], "Te95": [9.41, 7.54, 7.74], "Te96": [12.08, 10.07, 0.15], "Te97": [2.48, 6.68, 4.27], "Te98": [9.05, 12.29, 8.28], "Te99": [7.81, 2.92, 1.04], "Te100": [4.45, 10.01, 0.86], "Te101": [10.2, 3.2, 10.57], "C102": [11.85, 2.05, 11.27]}}, {"charge": "0", "unpaired_electrons": 0, "carriers": "on or beside the defect", "lowest_of_the_charges_tried_at_fermi_levels": "above 2.15 eV and below 2.52 eV", "formation_energy_in_r2scan_ev": 3.52, "bonds_of_the_added_C": "O at 1.24, O at 1.25, Te at 2.14 Å", "new_bonds_between_anions": ["O3–C102 at 1.24 Å", "O19–C102 at 1.25 Å"], "shortest_new_or_shortened_unbridged_contacts_between_the_films_cations": ["Te99–Te101 at 2.91 Å", "Te94–Te101 at 3.17 Å"], "other_minima": [{"uncorrected_energy_over_this_in_hse06_ev": -0.11, "unpaired_electrons": 0, "carriers": "some trapped elsewhere in the film"}], "unpaired_electrons_tried_in_either_method": [0, 2], "starts": {"HSE06": 2, "r²SCAN": 42}, "largest_force_ev_per_angstrom": 0.034, "relaxed_positions_of_atoms_that_moved_over_0.15_angstrom": {"O1": [2.92, 4.03, 7.67], "O2": [6.39, 3.83, 1.85], "O3": [0.86, 2.54, 11.9], "O4": [11.76, 4.92, 8.78], "O5": [1.91, 0.89, 6.06], "O6": [6.58, 6.62, 5.01], "O7": [7.62, 10.83, 8.64], "O8": [2.98, 2.08, 3.68], "O9": [0.42, 11.65, 7.81], "O10": [4.19, 11.46, 2.13], "O11": [9.05, 6.35, 3.2], "O13": [4.12, 6.32, 3.39], "O15": [8.77, 11.75, 6.29], "O16": [11.38, 5.41, 4.17], "O17": [0.63, 2.62, 7.75], "O18": [10.05, 1.85, 7.3], "O19": [0.23, 0.72, 0.28], "O20": [1.28, 3.47, 5.31], "O21": [10.11, 9.02, 6.67], "O22": [5.78, 7.81, -0.63], "O23": [9.05, 9.72, 4.33], "O24": [7.5, 1.73, 8.29], "O25": [0.47, 7.66, 6.09], "O26": [10.6, 2.92, 3.38], "O27": [5.69, 3.62, 8.28], "O28": [0.59, 8.04, 0.2], "O29": [11.66, 10.31, 4.77], "O30": [12.02, 7.57, 8.55], "O31": [7.54, 4.89, 6.91], "O32": [4.12, 2.31, 1.33], "O33": [3.24, 11.08, 8.44], "O34": [6.3, 9.37, 4.22], "O35": [1.44, 5.52, 10.86], "O36": [1.72, 5.46, 2.98], "O37": [11.13, 5.04, 1.58], "O39": [6.27, 10.52, 0.53], "O40": [1.24, 10.19, 9.97], "O43": [8.58, 5.13, 0.76], "O44": [7.67, 8.13, 7.75], "O45": [4.52, 8.76, 2.14], "O46": [9.51, 6.81, 5.72], "O47": [10.61, 4.41, 6.42], "O48": [5.83, 3.94, 4.97], "O49": [4.63, 0.81, 6.47], "O50": [7.27, 5.69, 9.64], "O51": [8.87, 10.63, -0.08], "O52": [3.8, 1.79, 8.92], "O53": [5.63, 1.81, 3.55], "O54": [4.52, 5.81, 8.9], "O55": [1.77, 10.33, 1.36], "O56": [2.96, 7.69, 10.48], "O57": [4.13, 5.47, 0.54], "O59": [1.73, 8.12, 3.44], "O60": [7.08, 11.67, 4.4], "O61": [8.26, 2.22, 4.04], "O62": [9.58, 8.8, 9.35], "O63": [9.47, 0.72, 1.93], "O65": [2.69, 7.45, 7.75], "O66": [8.06, 7.56, 0.67], "Te68": [5.88, 5.34, 6.2], "Te69": [9.7, 6.48, 1.47], "Te70": [10.12, 1.13, 3.65], "Te71": [7.78, 9.37, 9.73], "Te72": [1.31, 8.67, 7.46], "Te73": [10.71, 8.66, 4.83], "Te74": [4.27, 7.6, 9.11], "Te75": [2.74, 1.05, 1.69], "Te76": [12.43, 4.67, 6.99], "Te77": [7.92, 11.39, 1.37], "Te79": [1.64, 0.11, 9.67], "Te80": [2.83, 6.7, 0.74], "Te81": [5.69, 7.66, 3.54], "Te82": [6.55, 6.1, 11.36], "Te83": [2.87, 2.39, 5.55], "Te84": [0.33, 4.03, 3.11], "Te85": [4.84, 3.4, 2.78], "Te87": [6.8, 1.77, 5.08], "Te88": [11.7, 6.44, 9.99], "Te89": [11.78, 1.38, 6.52], "Te90": [3.94, 3.74, 9.16], "Te91": [9.59, 5.12, 4.88], "Te92": [4.73, 0.21, 8.21], "Te93": [7.67, 10.23, 5.53], "Te94": [7.52, 3.81, 8.88], "Te95": [9.42, 7.55, 7.75], "Te96": [12.12, 10.07, 0.14], "Te97": [2.46, 6.69, 4.29], "Te98": [9.17, 12.34, 8.08], "Te99": [8.06, 2.96, 0.98], "Te100": [4.46, 10.08, 0.83], "Te101": [10.1, 2.78, 10.41], "C102": [11.84, 1.97, 11.36]}}, {"charge": "−1", "unpaired_electrons": 1, "carriers": "some trapped elsewhere in the film", "formation_energy_in_r2scan_ev": 5.86, "correction_included_in_hse06_ev": 0.05, "bonds_of_the_added_C": "O at 1.24, O at 1.25, Te at 2.16 Å", "new_bonds_between_anions": ["O3–C102 at 1.24 Å", "O19–C102 at 1.25 Å"], "shortest_new_or_shortened_unbridged_contacts_between_the_films_cations": ["Te99–Te101 at 2.95 Å", "Te94–Te101 at 3.07 Å"], "atoms_with_most_spin": [{"atom": "Te101", "spin": 0.37, "from_the_added_atom_angstrom": 2.2, "bonds": "C at 2.16, Te at 2.95, Te at 3.07 Å"}, {"atom": "Te94", "spin": 0.29, "from_the_added_atom_angstrom": 5.0, "bonds": "O at 1.98, O at 2.14, O at 2.17, O at 2.48, Te at 3.07 Å"}], "other_minima": [{"uncorrected_energy_over_this_in_hse06_ev": 0.19, "unpaired_electrons": 1}], "unpaired_electrons_tried_in_either_method": [1], "starts": {"HSE06": 3, "r²SCAN": 39}, "largest_force_ev_per_angstrom": 0.03, "relaxed_positions_of_atoms_that_moved_over_0.15_angstrom": {"O1": [2.39, 4.37, 7.96], "O2": [6.27, 3.91, 1.98], "O3": [0.83, 2.41, 11.74], "O4": [11.57, 4.91, 8.74], "O5": [1.24, 0.87, 5.62], "O6": [6.71, 6.51, 4.93], "O7": [7.43, 10.84, 8.77], "O8": [3.06, 1.95, 3.81], "O9": [0.45, 11.57, 7.77], "O10": [4.14, 11.46, 2.08], "O11": [9.16, 6.73, 3.36], "O12": [6.86, 3.37, 10.91], "O13": [4.23, 6.29, 3.33], "O14": [11.83, 0.42, 2.9], "O15": [8.98, 11.79, 6.66], "O16": [11.31, 5.41, 4.27], "O17": [0.62, 2.58, 7.56], "O18": [10.19, 1.84, 8.13], "O19": [-0.1, 0.77, -0.09], "O20": [1.26, 3.61, 5.1], "O21": [10.16, 9.0, 6.76], "O22": [5.71, 7.82, -0.63], "O23": [9.14, 9.85, 4.47], "O24": [7.41, 1.77, 8.52], "O25": [0.55, 7.7, 6.05], "O26": [10.59, 2.86, 3.3], "O27": [4.94, 3.54, 7.23], "O28": [0.63, 8.05, 0.14], "O29": [11.71, 10.3, 4.78], "O30": [12.13, 7.52, 8.49], "O31": [7.53, 4.82, 6.82], "O32": [4.08, 2.31, 1.4], "O34": [6.48, 9.34, 4.37], "O35": [1.32, 5.46, 10.87], "O36": [1.73, 5.52, 3.01], "O37": [11.11, 5.27, 1.72], "O40": [1.15, 10.17, 9.99], "O42": [4.43, 8.09, 4.94], "O43": [8.46, 5.26, 1.17], "O44": [7.64, 8.13, 7.72], "O45": [4.66, 8.82, 2.14], "O46": [9.6, 6.74, 5.91], "O47": [10.45, 4.15, 6.38], "O48": [5.92, 3.9, 4.82], "O49": [3.97, 0.46, 6.24], "O50": [7.54, 5.84, 9.89], "O51": [8.75, 10.68, 0.03], "O52": [3.46, 1.77, 8.58], "O53": [5.72, 1.78, 3.55], "O54": [4.76, 5.8, 8.68], "O56": [2.94, 7.52, 10.25], "O57": [4.08, 5.34, 0.32], "O58": [2.87, 0.18, 11.21], "O59": [1.96, 8.2, 3.41], "O60": [7.19, 11.74, 4.61], "O61": [8.31, 2.35, 4.41], "O62": [9.51, 8.91, 9.41], "O63": [9.27, 0.72, 2.01], "O66": [7.96, 7.73, 0.81], "O67": [11.58, 9.61, 2.18], "Te68": [5.84, 5.23, 6.19], "Te69": [9.69, 6.65, 1.6], "Te70": [10.15, 1.09, 3.64], "Te71": [7.71, 9.38, 9.88], "Te72": [1.43, 8.65, 7.42], "Te73": [10.72, 8.66, 4.91], "Te74": [4.38, 7.57, 9.0], "Te75": [2.7, 1.04, 1.67], "Te76": [12.31, 4.69, 7.0], "Te77": [7.73, 11.46, 1.43], "Te80": [2.87, 6.63, 0.58], "Te81": [5.86, 7.61, 3.62], "Te82": [6.57, 6.19, 11.47], "Te83": [2.51, 2.21, 5.59], "Te84": [0.35, 4.11, 3.2], "Te85": [4.76, 3.35, 2.92], "Te87": [6.72, 1.9, 5.19], "Te88": [11.65, 6.48, 9.95], "Te89": [11.4, 1.34, 6.71], "Te90": [3.92, 3.73, 8.79], "Te91": [9.51, 5.1, 4.97], "Te92": [4.49, 0.18, 8.03], "Te93": [7.73, 10.26, 5.66], "Te94": [7.48, 3.83, 9.09], "Te95": [9.37, 7.57, 7.84], "Te96": [12.08, 10.06, 0.16], "Te97": [2.61, 6.72, 4.27], "Te98": [9.0, 12.31, 8.47], "Te99": [7.94, 3.07, 1.25], "Te100": [4.41, 10.04, 0.8], "Te101": [10.03, 3.3, 10.72], "C102": [11.7, 2.01, 11.19]}}, {"charge": "−2", "unpaired_electrons": 0, "lowest_of_the_charges_tried_at_fermi_levels": "above 2.52 eV", "formation_energy_in_r2scan_ev": 7.65, "correction_included_in_hse06_ev": 0.22, "bonds_of_the_added_C": "O at 1.24, O at 1.26, Te at 2.15 Å", "new_bonds_between_anions": ["O3–C102 at 1.24 Å", "O19–C102 at 1.26 Å"], "shortest_new_or_shortened_unbridged_contacts_between_the_films_cations": ["Te99–Te101 at 2.83 Å"], "unpaired_electrons_tried_in_either_method": [0], "starts": {"HSE06": 1, "r²SCAN": 21}, "largest_force_ev_per_angstrom": 0.021, "relaxed_positions_of_atoms_that_moved_over_0.15_angstrom": {"O1": [2.36, 4.3, 8.11], "O2": [6.3, 3.99, 2.03], "O3": [0.78, 2.45, 11.89], "O4": [11.57, 4.84, 8.78], "O5": [1.43, 0.72, 5.8], "O6": [6.67, 6.6, 5.0], "O7": [7.5, 10.78, 8.74], "O8": [3.07, 1.82, 3.83], "O9": [0.32, 11.58, 7.88], "O10": [4.18, 11.44, 2.08], "O11": [9.19, 6.63, 3.32], "O12": [6.82, 3.37, 10.94], "O13": [4.24, 6.28, 3.32], "O15": [9.02, 11.67, 6.56], "O16": [11.37, 5.39, 4.23], "O17": [0.62, 2.53, 7.59], "O18": [10.03, 1.89, 7.76], "O19": [0.07, 0.7, 0.1], "O20": [1.24, 3.47, 5.09], "O21": [10.17, 8.97, 6.77], "O22": [5.66, 7.81, -0.58], "O23": [9.06, 9.74, 4.49], "O24": [7.33, 1.66, 8.31], "O25": [0.55, 7.68, 6.05], "O26": [10.59, 2.85, 3.33], "O27": [4.8, 3.63, 7.11], "O28": [0.61, 8.02, 0.17], "O31": [7.31, 4.95, 7.01], "O32": [4.12, 2.32, 1.44], "O34": [6.29, 9.4, 4.42], "O35": [1.32, 5.42, 10.9], "O36": [1.78, 5.42, 2.99], "O37": [11.12, 5.18, 1.67], "O39": [6.19, 10.59, 0.4], "O40": [1.19, 10.17, 10.02], "O43": [8.5, 5.23, 1.07], "O44": [7.68, 8.14, 7.77], "O45": [4.6, 8.79, 2.12], "O46": [9.6, 6.74, 5.86], "O47": [10.49, 4.21, 6.38], "O48": [5.99, 3.96, 4.83], "O49": [4.23, 0.55, 6.33], "O50": [7.39, 5.85, 9.86], "O51": [8.79, 10.64, 0.0], "O52": [3.62, 1.79, 8.68], "O53": [5.76, 1.8, 3.57], "O54": [4.74, 5.88, 8.6], "O55": [1.73, 10.33, 1.37], "O56": [2.9, 7.51, 10.26], "O57": [4.11, 5.35, 0.29], "O59": [1.86, 8.1, 3.39], "O60": [7.2, 11.75, 4.63], "O61": [8.34, 2.33, 4.42], "O62": [9.56, 8.81, 9.43], "O63": [9.33, 0.69, 2.0], "O66": [7.99, 7.69, 0.79], "O67": [11.53, 9.65, 2.19], "Te68": [5.68, 5.28, 6.18], "Te69": [9.73, 6.58, 1.56], "Te70": [10.12, 1.09, 3.66], "Te71": [7.75, 9.32, 9.83], "Te73": [10.71, 8.63, 4.91], "Te74": [4.35, 7.62, 9.03], "Te75": [2.75, 1.06, 1.73], "Te76": [12.36, 4.64, 7.07], "Te77": [7.78, 11.43, 1.39], "Te80": [2.87, 6.61, 0.59], "Te81": [5.84, 7.65, 3.65], "Te82": [6.53, 6.18, 11.51], "Te83": [2.58, 2.16, 5.6], "Te84": [0.37, 4.04, 3.17], "Te85": [4.83, 3.4, 2.95], "Te87": [6.74, 1.9, 5.21], "Te88": [11.64, 6.42, 9.98], "Te89": [11.47, 1.28, 6.64], "Te90": [4.01, 3.74, 8.83], "Te91": [9.58, 5.09, 4.94], "Te93": [7.78, 10.32, 5.74], "Te94": [7.28, 3.93, 9.02], "Te95": [9.41, 7.52, 7.83], "Te96": [12.09, 10.04, 0.16], "Te97": [2.6, 6.67, 4.25], "Te98": [9.02, 12.39, 8.39], "Te99": [8.03, 3.06, 1.16], "Te100": [4.42, 10.03, 0.79], "Te101": [9.95, 2.94, 10.58], "C102": [11.7, 1.96, 11.36]}}]}